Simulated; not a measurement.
{"formula": "ScPdGa", "space_group": "P6_3/mmc", "property": "plasma frequency and Fermi velocity", "method": {"name": "r²SCAN", "program": "The DFT code and BoltzTraP2 26.3.1", "known_error": "In our tests on 28 metals, its plasma frequencies missed the measured ones by 13% in the median and were mostly too high, most of all in the magnets Fe and FeSn, at 1.7 and 2.6 times the measured."}, "notes": ["BoltzTraP2 interpolated the bands from 162 irreducible k-points. The sums over the Fermi surface are at 300 K, without spin–orbit coupling. The plasma frequency is Drude's, unscreened. All electrons are taken to have one mean free path λ, which isn't calculated. Correlations that make electrons heavier are left out."], "caution": "The crystal's structure or ground state is in some doubt; see the notes after the results.", "structure": {"cell": {"a": 4.4, "c": 6.117}, "sites": [["Sc", "2a", 0, 0, 0], ["Pd", "2c", "1/3", "2/3", 0.25], ["Ga", "2d", "1/3", "2/3", 0.75]], "relaxed_in": "r²SCAN", "starting_structure": "a calculated one from the Open Quantum Materials Database"}, "values": {"plasma_frequency_eV": 5.06, "rms_fermi_velocity_1e5_m_per_s": 6.43, "resistivity_times_mean_free_path_1e-16_ohm_m2": 12.7, "lowest_plasma_frequency_eV": 4.51, "highest_plasma_frequency_eV": 6.02, "resistivity_times_mean_free_path_along_best_axis_1e-16_ohm_m2": 9.1, "resistivity_times_mean_free_path_along_worst_axis_1e-16_ohm_m2": 15.9}, "ground_state": {"method": "r²SCAN", "program": "dft", "energy_above_hull_meV_per_atom": 7, "magnetic_order": "none"}, "notes_on_the_results": {"notes": ["The plasma frequency is 4.51 eV in the ab plane and 6.02 along c, with a root mean square of 5.06. On their own k-mesh, these sums have 0.41 states per eV and atom at the Fermi level.", "The resistivity times λ is 15.9 × 10⁻¹⁶ Ω m² in the ab plane and 9.10 along c, with a harmonic mean of 12.7.", "The remaining notes are on the crystal's structure and ground state.", "The crystal lies 7 meV per atom above another structure of this formula, one from the Materials Project in space group Pnma."]}, "run_times": {"this_property": ["r²SCAN single point with band energies, 3 runs (6 atoms, 567 k-points): from 9 s (bands at 80 k-points) to 26 s (bands at 320 k-points) on 4 vCPUs, summing to 45 s.", "BoltzTraP2, band interpolation and Boltzmann transport, 2 runs (6 atoms, 6 bands): 10 s (80 irreducible k-points) and 11 s (162 irreducible k-points) on 4 vCPUs (AMD EPYC).", "Together these used 4.4 vCPU-minutes."]}}